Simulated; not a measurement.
{"film": "amorphous SnO₂", "guest": "Zr", "charge": "+4", "method": "Plane-wave PAW DFT in our DFT code, at Γ, in fixed periodic cells with one added atom of the guest. Many starts were proposed by a learned potential, and r²SCAN found every structure here, with a cutoff of 330 eV, coarse grids and a held total spin. Energies are single points at those structures, with a free spin and the program's search for lower electronic states, in r²SCAN, r²SCAN+rVV10 and PBEsol at 570 eV, and in HSE06 and DD-PBE0 at 510 eV. (The cutoffs are smooth, and the program's warnings quote their upper ends, 10% higher.) Another method may prefer another site, spin or path than r²SCAN's. DD-PBE0 is PBE0 with 1/ε∞ of exact exchange, here 0.23. A full shell with a wide gap was tested for a magnetic state only in r²SCAN. There is no spin–orbit coupling, and no thermal or zero-point term. A cell's highest filled and lowest empty Kohn–Sham levels are given where they lie at the guest, shifted for its images, which can put them outside the gap.", "cells": "The film is modelled by 6 periodic cells, with no surface, which were chosen from 8 for a low energy and a wide gap. First the learned potential PET-MAD-S 1.6 quenched them from the melt at a median rate of about 60 K/ps, with springs to keep hot anions from pairing. r²SCAN, in an earlier build of our DFT code, then aged each by keeping whichever of over 100 local disturbances lowered it, and r²SCAN+rVV10 relaxed it to zero stress. This record uses 2 of them.", "check_against_measurements": "This film and charge haven't been checked. In the method's main check, which it missed, singly charged ions' barriers in SiO₂ and As₂Se₃ were about a quarter too low. Six looser comparisons were from 56% too low to 31% too high, and four disputed or doubtful measurements were missed by factors of 2 to 9.", "known_errors": "Cells' barriers scatter by a median 21% of their mean. A missed chain leaves a barrier too high, and a missed site too low. Searched twice as hard from another seed, 11 barriers under 2.8 eV moved by a mean of 7% (37% at worst). Higher ones are usually too high: 11 moved by a mean of 12% (39% at worst), mostly downwards. The RPA, at r²SCAN's structures, differed from 113 full shells' barriers by a mean of 4%, and VASP's r²SCAN from 14 barriers by 1%. In cells four times as large, 9 barriers at charge +1 moved by a mean of 1.4%, and 3 other saddles weren't found again. Real films have rarer and deeper traps, and other defects, than a few small cells do.", "film_alone": {"atoms_in_a_cell": {"O": 70, "Sn": 35}, "density_g_per_cm3": 6.86, "r²SCAN_permittivity_at_Γ_as_a_median_of_three_cells": {"static": 14.66, "optical": 4.26}, "gap_at_Γ_eV": {"r²SCAN": 1.22, "r²SCAN+rVV10": 1.19, "PBEsol": 0.62, "HSE06": 2.26, "DD-PBE0": 2.8}}, "definitions": "A cell's barrier is the highest top on the lowest chain of hops found that takes the guest from its lowest site to a site at least 10 Å away, and counts from the lowest site. The search, in r²SCAN, pulled the guest from the low sites in many directions, ran elastic bands between some of them, converged the saddles that mattered, and relaxed to both sides of each. The other methods were run only at the first site and r²SCAN's one or two highest tops, so they can miss their own highest. It's that atom's own barrier, with no field and no other defect. The charge is the whole cell's, and the barrier has no correction for its images. The film's strain energy is that of its atoms as they stand, with the guest taken away, over the untouched film. Its lasting change compares the last site with the first, each emptied and relaxed. Two of the film's atoms count as bonded up to 0.33 Å over their covalent radii's sum, unless both are Si, Ge, B or P and they share two or more N, O or C neighbours. A bond is listed as broken or made only if their distance also changes by over 0.5 Å, and a metal's contacts with metals, Si or Ge aren't listed.", "this_charge's_mean_energy_over_the_stablest_at_mid-gap_eV": {"r²SCAN": 0.0, "HSE06": 0.0}, "mean_barrier_eV": {"r²SCAN": 5.72, "r²SCAN+rVV10": 5.7, "PBEsol": 5.33, "HSE06": 5.73, "DD-PBE0": 5.69}, "methods_spread_percent_of_r²SCAN's": 7, "methods_agree_on_the_cells'_order": true, "rates": {"about": "log₁₀ of the rate a second of such a move, from each method's mean barrier, with an assumed prefactor of 10¹³ a second, no field, and the film and the charge unchanged. An error of 0.2 eV is 1.5 powers of ten at 400 °C.", "100 °C": {"r²SCAN": -64.3, "r²SCAN+rVV10": -64.0, "PBEsol": -59.0, "HSE06": -64.4, "DD-PBE0": -63.8, "r²SCAN's_slowest_and_fastest_cells": [-75.3, -53.0]}, "400 °C": {"r²SCAN": -29.8, "r²SCAN+rVV10": -29.7, "PBEsol": -26.9, "HSE06": -29.9, "DD-PBE0": -29.6, "r²SCAN's_slowest_and_fastest_cells": [-36.0, -23.6]}}, "by_cell": {"cell 1": {"search": "8 paths that a learned potential proposed, 147 pulls and 9 bands met 184 sites and 42 converged saddles, in 10,700 force calls, of which the last 5,370 gained little or nothing.", "barrier_eV": {"r²SCAN+rVV10": 6.53, "PBEsol": 6.04, "HSE06": 6.58, "DD-PBE0": 6.53}, "r²SCAN": {"lowest_site": {"film's_bonds_changed": {"broken": {"Sn–O": 37}, "made": {"Sn–O": 34}}, "neighbours_Å": "O 2.09, O 2.10, O 2.11, O 2.19, O 2.20, O 2.26, O 2.39, O 2.41", "guest's_Bader_charge_e": 2.73, "cell's_moment_μB": 0, "film's_strain_energy_eV": 7.14, "atoms_within_3.6_Å_of_the_guest_xyz": "O -1.09 -1.36 -1.15; O 1.61 1.20 0.61; O -0.91 1.80 0.60; O 1.69 -1.15 -0.76; O -0.32 1.31 -1.74; O -0.09 0.14 2.26; O -2.20 -0.34 0.86; O 0.08 -2.18 1.04; Sn -2.04 -2.32 0.49; Sn 0.70 2.88 1.54; Sn -2.00 0.98 2.51; O 2.44 -1.33 1.98; Sn -1.25 3.01 -1.02; Sn 0.62 -1.64 2.96; Sn 2.10 -2.67 0.52"}, "highest_top": {"distance_from_the_lowest_site_Å": 4.6, "film's_bonds_changed_since_then": {"broken": {"Sn–O": 34}, "made": {"Sn–O": 34}}, "neighbours_Å": "O 2.04, O 2.06, O 2.08, O 2.12, O 2.16, O 2.18", "guest's_Bader_charge_e": 2.63, "cell's_moment_μB": 0, "film's_strain_energy_eV": 10.04, "atoms_within_3.6_Å_of_the_guest_xyz": "O 0.07 -0.34 -2.01; O 1.20 1.58 -0.55; O 0.76 0.61 1.83; O -1.56 -0.78 1.21; O -1.77 0.90 -0.86; O 1.31 -1.72 -0.32; Sn -0.47 1.62 -2.32; Sn -0.10 -0.93 2.73; O -1.33 2.23 1.59; Sn -3.02 -0.72 -0.63; Sn 2.18 2.07 1.12; Sn 1.50 -1.69 -2.29; O 1.64 -1.90 2.19; O -0.83 -3.23 0.43; O 3.05 -0.09 -1.51; O -2.10 -1.62 -2.34"}, "hops": [{"top_eV": 6.44, "top_is": "the highest point of a pull or a band, as no saddle converged", "neighbours_at_the_top_Å": "O 1.88, O 2.03, O 2.05, O 2.10, O 2.35, O 2.47, O 2.66", "next_site_eV": 2.58, "neighbours_there_Å": "O 2.01, O 2.05, O 2.08, O 2.17, O 2.24, O 2.36, O 2.43", "guest_moves_Å": 0.1, "film's_largest_move_Å": 2.6, "lesser_sites_passed": 1}, {"top_eV": 5.45, "top_is": "the highest point of a pull or a band, as no saddle converged", "neighbours_at_the_top_Å": "O 1.93, O 2.05, O 2.10, O 2.20, O 2.26, O 2.47, O 2.52", "next_site_eV": 0.77, "neighbours_there_Å": "O 2.01, O 2.04, O 2.08, O 2.10, O 2.22, O 2.30, O 2.58", "guest_moves_Å": 2.3, "film's_largest_move_Å": 1.9, "lesser_sites_passed": 3}, {"top_eV": 4.23, "top_is": "the highest point of a pull or a band, as no saddle converged", "neighbours_at_the_top_Å": "O 1.94, O 1.95, O 1.96, O 2.27, O 2.39, O 2.56", "next_site_eV": 1.17, "neighbours_there_Å": "O 1.98, O 2.05, O 2.06, O 2.10, O 2.14, O 2.23", "guest_moves_Å": 1.2, "film's_largest_move_Å": 2.2, "lesser_sites_passed": 2}, {"top_eV": 5.28, "neighbours_at_the_top_Å": "O 2.02, O 2.08, O 2.10, O 2.16, O 2.17, O 2.37, O 2.48", "next_site_eV": 2.52, "neighbours_there_Å": "O 2.08, O 2.12, O 2.15, O 2.19, O 2.19, O 2.33, O 2.47, O 2.50", "guest_moves_Å": 0.7, "film's_largest_move_Å": 2.6, "lesser_sites_passed": 5}, {"neighbours_at_the_top_Å": "O 2.04, O 2.06, O 2.08, O 2.12, O 2.16, O 2.18", "next_site_eV": 2.01, "neighbours_there_Å": "O 1.90, O 2.15, O 2.15, O 2.20, O 2.30, O 2.33, O 2.85", "guest_moves_Å": 4.7, "film's_largest_move_Å": 3.3, "lesser_sites_passed": 10}, {"top_eV": 4.93, "neighbours_at_the_top_Å": "O 1.89, O 1.99, O 2.04, O 2.09, O 2.86, O 3.00", "next_site_eV": 1.92, "neighbours_there_Å": "O 2.03, O 2.04, O 2.06, O 2.14, O 2.24, O 2.26, O 2.34", "guest_moves_Å": 7.2, "film's_largest_move_Å": 2.3, "lesser_sites_passed": 15}], "film's_bonds_changed_at_the_end": {"broken": {"Sn–O": 38}, "made": {"Sn–O": 40}}, "lasting_change_in_the_film_eV": -1.6}}, "cell 2": {"search": "4 paths that a learned potential proposed, 270 pulls and 16 bands met 258 sites and 26 converged saddles, in 18,562 force calls, of which the last 2,971 gained little or nothing.", "barrier_eV": {"r²SCAN": 4.89, "r²SCAN+rVV10": 4.86, "PBEsol": 4.63, "HSE06": 4.87, "DD-PBE0": 4.86}, "r²SCAN": {"lowest_site": {"film's_bonds_changed": {"broken": {"Sn–O": 57}, "made": {"Sn–O": 56}}, "neighbours_Å": "O 1.97, O 1.97, O 2.00, O 2.11, O 2.17, O 2.80", "guest's_Bader_charge_e": 2.66, "cell's_moment_μB": 0, "film's_strain_energy_eV": 3.33, "atoms_within_3.6_Å_of_the_guest_xyz": "O -0.93 -0.85 1.51; O -0.17 -1.69 -1.00; O -1.25 1.46 -0.55; O 1.93 0.66 -0.57; O 0.74 1.01 1.77; O 1.75 -1.63 1.45; Sn 2.18 2.14 0.99; Sn 0.78 -0.57 3.08; O -0.83 -0.20 -3.16; O 0.49 2.10 -2.56; Sn -1.61 1.58 -2.55; Sn -2.91 -0.36 1.76; O 2.54 -2.14 -1.04; Sn 0.92 -3.37 -0.67; O -3.13 -1.74 -0.05; Sn 3.43 -1.02 0.35"}, "highest_top": {"distance_from_the_lowest_site_Å": 1.2, "film's_bonds_changed_since_then": {"broken": {"Sn–O": 13}, "made": {"Sn–O": 10}}, "neighbours_Å": "O 1.96, O 2.00, O 2.04, O 2.15, O 2.17, O 2.86", "guest's_Bader_charge_e": 2.67, "cell's_moment_μB": 0, "film's_strain_energy_eV": 7.66, "atoms_within_3.6_Å_of_the_guest_xyz": "O 1.77 0.62 0.56; O 0.07 -1.99 0.08; O -1.69 1.05 0.44; O -1.04 -0.45 -1.83; O 0.32 1.66 -1.36; O 0.54 0.63 2.74; Sn -2.02 1.41 -1.53; O 2.18 -0.44 -2.12; Sn -0.80 -2.46 -1.78; Sn 2.62 1.35 -1.14; O -2.69 -1.91 0.96; O -0.77 -1.83 2.87; Sn 2.01 1.87 2.21"}, "hops": [{"top_eV": 1.17, "neighbours_at_the_top_Å": "O 1.95, O 1.97, O 1.99, O 2.03, O 2.80, O 2.81", "next_site_eV": 0.11, "neighbours_there_Å": "O 1.95, O 1.99, O 2.01, O 2.09, O 2.19, O 2.92", "guest_moves_Å": 0.1, "film's_largest_move_Å": 0.7, "lesser_sites_passed": 3}, {"top_eV": 4.89, "top_is": "the highest point of a pull or a band, as no saddle converged", "neighbours_at_the_top_Å": "O 1.96, O 2.00, O 2.04, O 2.15, O 2.17, O 2.86", "next_site_eV": 1.32, "neighbours_there_Å": "O 2.05, O 2.07, O 2.08, O 2.09, O 2.11, O 2.60", "guest_moves_Å": 0.5, "film's_largest_move_Å": 1.7, "lesser_sites_passed": 2}, {"top_eV": 3.31, "top_is": "the highest point of a pull or a band, as no saddle converged", "neighbours_at_the_top_Å": "O 1.95, O 1.97, O 2.02, O 2.11, O 2.28, O 2.66", "next_site_eV": 0.36, "neighbours_there_Å": "O 1.99, O 2.01, O 2.06, O 2.08, O 2.20, O 2.45, O 3.01", "guest_moves_Å": 3.3, "film's_largest_move_Å": 2.2, "lesser_sites_passed": 1}, {"top_eV": 2.46, "neighbours_at_the_top_Å": "O 1.95, O 1.96, O 2.01, O 2.29, O 2.32, O 2.60", "next_site_eV": 1.0, "neighbours_there_Å": "O 2.05, O 2.08, O 2.09, O 2.09, O 2.10, O 2.19, O 2.95", "guest_moves_Å": 2.8, "film's_largest_move_Å": 1.7, "lesser_sites_passed": 2}, {"top_eV": 4.72, "top_is": "the highest point of a pull or a band, as no saddle converged", "neighbours_at_the_top_Å": "O 2.01, O 2.04, O 2.09, O 2.23, O 2.42, O 2.44, O 2.45, O 2.48", "next_site_eV": 3.21, "neighbours_there_Å": "O 2.05, O 2.08, O 2.10, O 2.15, O 2.25, O 2.26, O 2.40", "guest_moves_Å": 3.7, "film's_largest_move_Å": 1.9, "lesser_sites_passed": 3}, {"top_eV": 3.96, "top_is": "the highest point of a pull or a band, as no saddle converged", "neighbours_at_the_top_Å": "O 1.97, O 2.00, O 2.07, O 2.11, O 2.26, O 2.38", "next_site_eV": 1.9, "neighbours_there_Å": "O 1.90, O 2.03, O 2.10, O 2.25, O 2.36, O 2.58", "guest_moves_Å": 3.2, "film's_largest_move_Å": 2.4, "lesser_sites_passed": 2}], "film's_bonds_changed_at_the_end": {"broken": {"Sn–O": 39}, "made": {"Sn–O": 36}}, "lasting_change_in_the_film_eV": 0.83}}}, "doubts": ["Some of these results are doubtful; see the notes after them."], "notes_on_the_results": {"doubts": ["The highest top in cell 2 is the highest point of a pull or a band, as no saddle converged, so it's rough, and more often too high than too low."]}, "run_times": ["further relaxations at one charge, in r²SCAN at the searches' cutoff, in our DFT code, 2 runs (106 atoms): 82 to 86 s each on one H100.", "a stretch of the search for hops, in r²SCAN at the searches' cutoff, in our DFT code, 4 runs (106 atoms): 360 to 1,454 s each on one H100.", "searches for saddles and their ends with a learned potential, and not DFT, 4 runs (106 atoms): 331 to 479 s each on one shared H100.", "saddles from proposed paths, in r²SCAN at the searches' cutoff, in our DFT code, 2 runs (106 atoms): 119 to 200 s each on one H100.", "single points in r²SCAN, with the search for lower states, in our DFT code, 8 runs (105 to 106 atoms): 146 to 1,078 s each on 8 vCPUs (AMD EPYC 9755).", "single points in r²SCAN, then r²SCAN+rVV10, then PBEsol, with the search for lower states, in our DFT code, 6 runs (106 atoms): 167 to 252 s each on 8 vCPUs (AMD EPYC 9755).", "single points in HSE06, then DD-PBE0, with the search for lower states, in our DFT code, 6 runs (106 atoms): 15 to 29 s each on one H100.", "relaxations of the film with the guest taken out, in r²SCAN at the searches' cutoff, in our DFT code, 2 runs (105 atoms): 809 to 828 s each on 4 vCPUs (AMD EPYC 9755)."]}